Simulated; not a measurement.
{"material": "amorphous C₈₅H₁₅ at 3.318 g/cm³", "family": "covalent amorphous films", "design": {"base": "C", "second": "H", "second_percent": 15, "third": null, "third_percent": 0, "fourth": null, "fourth_percent": 0, "packing": 105}, "nominal_atomic_percent": {"C": 85.0, "H": 15.0}, "method": "One cell of this glass, which learned potentials quenched from the melt and DFT then relaxed. One cell's values scatter about the glass's. Springs hindered gas molecules from forming while it was hot, and where there is Si they also hinder any O from bonding to C or H. The density is an input. So fast a quench leaves far more dangling bonds than a real film has, and the composition may really crystallise or unmix. VASP then calculated the cells in r²SCAN+rVV10 at one k-point, without spin. A cell counts as relaxed if no force is over 0.15 eV/Å. A learned potential proposes how the ions follow a strain or a field, and directions in which it slides are pinned. That can leave one cell's modulus a fifth too high. The moduli are Voigt's averages, an upper bound. Neighbours are counted within 0.4 Å of the sum of their covalent radii but not across four-membered rings, and their means are over the atoms other than hydrogen. The mean bond length averages each kind of bond's median, and leaves out bonds to hydrogen. The formation energy is from the elements' crystals and molecules, whose runs had their own cutoff and k-meshes, with no correction. The electrons' responses are plain r²SCAN's. The spectrum is of independent electrons on a finer mesh, with the empty bands raised by HSE06's shift. The index is at 633 nm, from ε∞ in a finite field, with that spectrum's dispersion. A defect's absorption can pull a cell's index below √ε∞.", "check_against_measurements": {"summary": "Against measurements on deposited films, at their measured densities, this method's mean error, and its root-mean-square error in a change, were: Young's modulus 15% high and 31% (9 cases, and 4 with no value); index 31% high and 76% (10 cases, and 7 with no value); dielectric constant κ 4% low and 23% (13 cases, and 1 with no value). Over amorphous materials of all sorts, they were 1% high and 2% for 50 bond lengths, and 1% high and 13% for 53 coordination numbers. The index did no better than predicting no change. No formation energy or thermal conductivity was compared.", "properties": {"Young's modulus": {"bar": "missed, with an error in a change of 31%, against a bar of 22% and 143% for predicting no change", "least_change_taken_as_resolved": "37%"}, "dielectric constant κ": {"bar": "missed, with an error in a change of 23%, against a bar of 15% and 40% for predicting no change", "least_change_taken_as_resolved": "27%"}, "mean bond length": {"bar": "missed, with an error in a change of 2.7% among films, against a bar of 2% and 22% for predicting no change", "least_change_taken_as_resolved": "4%"}, "mean coordination number": {"bar": "missed, with an error in a change of 13% (15% among films), against a bar of 10% and 69% for predicting no change", "least_change_taken_as_resolved": "17%"}}, "failed": {"refractive index": "an error in a change of 76%, against a bar of 3.5% and 18% for predicting no change"}}, "atoms_in_the_cell": {"C": 93, "H": 16}, "density_g_per_cm3": 3.318, "youngs_modulus_gpa": 875.477, "mean_coordination": 3.914, "mean_bond_length_angstrom": 1.499, "formation_energy_ev_per_atom": 0.53, "pressure_gpa": 42.26, "bulk_modulus_gpa": 455.142, "shear_modulus_gpa": 371.15, "failures": [], "structure_from_the_learned_potential": {"cubic_cell_side_angstrom": 8.277, "positions_angstrom": {"C": [[0.716, 2.788, 0.282], [3.53, 6.283, 3.604], [7.516, 3.043, 0.244], [6.129, 0.329, 3.063], [3.243, 2.697, 0.154], [7.633, 8.262, 0.321], [4.954, 2.523, 2.832], [3.499, 4.897, 1.747], [5.165, 1.15, 2.336], [3.027, 0.105, 0.189], [4.369, 4.988, 6.193], [1.679, 7.444, 0.584], [5.536, 7.249, 2.713], [3.339, 0.188, 6.938], [5.353, 6.954, 5.133], [2.413, 1.135, 6.371], [1.375, 3.999, 0.912], [6.408, 0.876, 8.256], [2.647, 1.283, 4.719], [7.171, 2.123, 6.316], [4.381, 7.965, 0.594], [5.149, 4.362, 7.381], [5.201, 7.148, 7.698], [2.267, 6.923, 5.501], [4.489, 4.435, 4.772], [7.175, 3.36, 5.74], [0.405, 6.605, 6.909], [5.971, 0.963, 4.448], [2.931, 1.476, 2.372], [3.425, 2.765, 3.078], [5.335, 2.879, 7.504], [0.72, 1.759, 2.352], [6.924, 4.591, 3.61], [3.072, 2.407, 6.892], [6.868, 6.837, 5.339], [5.182, 1.045, 0.845], [8.222, 5.661, 3.79], [8.014, 5.308, 1.639], [6.389, 6.388, 7.881], [3.651, 0.288, 4.22], [5.77, 0.109, 7.126], [0.491, 3.21, 2.853], [4.53, 2.269, 6.438], [8.244, 1.003, 4.607], [2.806, 4.742, 6.336], [3.181, 2.601, 4.601], [1.729, 6.879, 2.109], [2.629, 1.519, 0.893], [1.79, 1.06, 3.161], [6.397, 5.05, 7.608], [5.661, 2.459, 4.162], [1.164, 1.573, 0.907], [7.11, 0.937, 5.487], [1.459, 4.197, 2.415], [4.678, 0.759, 6.425], [1.116, 0.589, 6.854], [4.538, 6.481, 6.356], [7.652, 4.359, 7.938], [5.334, 3.312, 1.639], [2.57, 5.271, 7.706], [0.679, 5.154, 4.977], [0.397, 7.919, 4.262], [2.475, 3.353, 5.972], [1.593, 7.862, 3.324], [1.06, 7.601, 6.049], [4.69, 2.504, 0.479], [1.307, 6.107, 8.012], [7.519, 7.24, 7.542], [0.436, 5.06, 0.408], [0.776, 0.35, 0.157], [8.023, 5.659, 5.998], [6.711, 2.192, 7.653], [7.702, 6.958, 4.153], [6.927, 7.975, 6.312], [6.765, 3.434, 4.466], [3.215, 6.369, 2.163], [0.807, 5.626, 2.555], [4.233, 7.466, 1.933], [4.555, 2.91, 5.066], [2.851, 4.142, 2.867], [5.432, 4.996, 3.559], [3.14, 4.98, 4.125], [6.796, 3.086, 1.547], [2.77, 4.201, 0.505], [4.971, 4.709, 1.986], [7.451, 4.511, 6.548], [2.124, 5.446, 5.212], [7.525, 4.015, 2.361], [2.772, 7.395, 4.187], [5.023, 6.393, 3.8], [3.313, 7.174, 6.383], [4.872, 0.191, 5.045], [3.926, 0.484, 2.728]], "H": [[0.603, 4.09, 4.953], [5.542, 5.411, 1.405], [6.26, 6.741, 2.127], [1.408, 3.199, 5.928], [4.542, 4.668, 8.207], [7.861, 1.562, 3.801], [7.543, 7.814, 1.3], [3.375, 5.955, 7.915], [7.12, 0.331, 2.688], [1.002, 2.852, 7.519], [0.471, 3.105, 3.915], [8.076, 1.231, 2.38], [7.233, 6.028, 1.558], [0.328, 1.334, 6.642], [0.719, 1.616, 5.031], [6.923, 2.105, 1.961]]}}, "structure_relaxed_by_dft": {"cubic_cell_side_angstrom": 8.277, "positions_angstrom": {"C": [[0.718, 2.784, 0.294], [3.517, 6.29, 3.601], [7.518, 3.036, 0.243], [6.13, 0.337, 3.062], [3.241, 2.687, 0.139], [7.621, 8.271, 0.338], [4.956, 2.519, 2.826], [3.505, 4.889, 1.742], [5.164, 1.144, 2.336], [3.031, 0.095, 0.177], [4.362, 4.981, 6.183], [1.676, 7.419, 0.582], [5.549, 7.25, 2.714], [3.357, 0.194, 6.905], [5.365, 6.945, 5.147], [2.4, 1.131, 6.35], [1.373, 3.986, 0.922], [6.403, 0.877, 8.256], [2.639, 1.284, 4.691], [7.342, 2.103, 6.346], [4.375, 7.969, 0.582], [5.15, 4.355, 7.374], [5.187, 7.148, 7.711], [2.225, 6.925, 5.475], [4.483, 4.429, 4.759], [7.172, 3.391, 5.735], [0.386, 6.574, 6.98], [5.986, 0.957, 4.457], [2.94, 1.474, 2.353], [3.425, 2.763, 3.067], [5.345, 2.867, 7.482], [0.727, 1.771, 2.356], [6.915, 4.594, 3.612], [3.063, 2.403, 6.879], [6.895, 6.831, 5.378], [5.178, 1.042, 0.84], [8.227, 5.628, 3.807], [8.007, 5.303, 1.655], [6.372, 6.386, 7.937], [3.646, 0.278, 4.209], [5.771, 0.107, 7.127], [0.49, 3.215, 2.863], [4.527, 2.261, 6.422], [8.259, 0.944, 4.595], [2.8, 4.733, 6.331], [3.175, 2.608, 4.589], [1.746, 6.87, 2.077], [2.635, 1.501, 0.875], [1.803, 1.071, 3.144], [6.403, 5.034, 7.607], [5.66, 2.44, 4.164], [1.165, 1.569, 0.908], [7.142, 0.91, 5.492], [1.461, 4.199, 2.426], [4.682, 0.755, 6.413], [1.191, 0.46, 6.898], [4.541, 6.474, 6.345], [7.646, 4.359, 7.949], [5.339, 3.305, 1.634], [2.568, 5.26, 7.713], [0.673, 5.153, 4.998], [0.3, 7.946, 3.975], [2.464, 3.348, 5.946], [1.584, 7.869, 3.24], [1.13, 7.558, 6.259], [4.693, 2.497, 0.463], [1.304, 6.081, 8.051], [7.504, 7.239, 7.581], [0.435, 5.037, 0.432], [0.757, 0.362, 0.142], [8.001, 5.69, 6.007], [6.7, 2.199, 7.641], [7.767, 6.941, 4.193], [6.947, 7.97, 6.335], [6.751, 3.435, 4.491], [3.221, 6.363, 2.147], [0.812, 5.619, 2.561], [4.236, 7.465, 1.929], [4.549, 2.901, 5.052], [2.853, 4.144, 2.865], [5.419, 5.0, 3.549], [3.13, 4.979, 4.122], [6.801, 3.074, 1.546], [2.772, 4.187, 0.503], [4.976, 4.707, 1.992], [7.435, 4.522, 6.554], [2.114, 5.446, 5.213], [7.517, 4.012, 2.37], [2.732, 7.402, 4.167], [5.02, 6.397, 3.805], [3.316, 7.179, 6.344], [4.879, 0.181, 5.041], [3.928, 0.475, 2.718]], "H": [[0.586, 4.094, 5.007], [5.541, 5.415, 1.403], [6.287, 6.736, 2.145], [1.398, 3.192, 5.9], [4.538, 4.647, 8.197], [7.904, 1.658, 3.895], [7.555, 7.843, 1.33], [3.355, 5.968, 7.907], [7.114, 0.368, 2.675], [1.036, 2.852, 7.542], [0.455, 3.1, 3.926], [8.095, 1.228, 2.406], [7.239, 6.035, 1.525], [0.13, 2.001, 6.55], [0.8, 1.438, 5.042], [6.935, 2.093, 1.954]]}}, "run_times": ["melt and quenches on learned NEPs in LAMMPS, and an anneal on PET-MAD-S 1.6, 6 runs (109 to 116 atoms): 6,655 to 15,010 s each on 4 vCPUs (AMD EPYC).", "r²SCAN+rVV10 relaxation in VASP, 6 runs (109 to 116 atoms): 469 to 1,051 s each on 16 vCPUs (AMD EPYC, Intel Xeon).", "r²SCAN response to a field in VASP, with no result, 2 runs: 48 s each on 16 vCPUs (AMD EPYC).", "r²SCAN+rVV10 elastic constants in VASP, 6 runs (109 to 116 atoms): 673 to 1,082 s each on 16 vCPUs (AMD EPYC).", "HSE06 levels in VASP, 4 runs (109 to 116 atoms): 59 to 105 s each on 16 vCPUs (AMD EPYC).", "r²SCAN optical spectrum in VASP, 4 runs (109 to 116 atoms): 212 to 325 s each on 16 vCPUs (AMD EPYC).", "r²SCAN response to a field in VASP, 2 runs (109 to 116 atoms): 594 to 765 s each on 16 vCPUs (AMD EPYC).", "r²SCAN+rVV10 force constants in VASP (116 atoms): 533 s on 16 vCPUs (AMD EPYC).", "r²SCAN+rVV10 force constants in VASP, with no result: 224 s on 16 vCPUs (Intel Xeon)."]}